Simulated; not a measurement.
{"formula": "SrLuAgS3", "space_group": "C2/m", "property": "Bader charges", "method": {"name": "r²SCAN, with Bader's analysis of the density", "program": "our DFT code", "known_error": "In our tests on over 100 crystals, our DFT code's and VASP's mean charges of an element differed by 0.01 e in the median, and by about 0.3 e at most, in perchlorates, where our DFT code's match a calculation with all the electrons."}, "notes": ["Sites are numbered by element in the order of the structure's list, and are given only where an element's atoms differ by 0.05 e or more.", "A Bader charge is not an oxidation state: in a salt it's usually smaller, and in an alloy it also counts how the atoms share the space.", "Our own script averages the atoms' charges, and gives any maximum of the density on a bond between two like atoms of a non-metal or metalloid to those atoms.", "The remaining notes are on the crystal's structure and ground state.", "r²SCAN puts Cu's and Ag's filled d levels too high, so such a compound's gap is typically 0.6 to 1.1 eV too narrow, and can close."], "structure": {"cell": {"a": 17.106, "b": 3.919, "c": 8.338, "beta": 103.43}, "sites": [["Ag", "4i", 0.0202, 0, 0.7123], ["Sr", "4i", 0.3659, 0, 0.9293], ["Lu", "4i", 0.3351, 0, 0.4152], ["S", "2a", 0, 0, 0], ["S", "2d", 0, 0.5, 0.5], ["S", "4i", 0.1732, 0, 0.3656], ["S", "4i", 0.1807, 0, 0.8129]], "relaxed_in": "r²SCAN", "starting_structure": "a calculated one from the Open Quantum Materials Database"}, "values": {"mean_charges_e": {"Ag": 0.37, "Sr": 1.55, "Lu": 2.0, "S": -1.31}, "charges_of_unlike_sites_e": {"S1": -1.24, "S2": -1.11, "S3": -1.39, "S4": -1.35}, "mean_basin_volumes_Å3": {"Ag": 20.1, "Sr": 18.7, "Lu": 13.9, "S": 27.7}}, "ground_state": {"method": "r²SCAN", "program": "our DFT code", "energy_above_hull_meV_per_atom": 13, "magnetic_order": "none"}, "run_times": {"this_property": ["Our DFT code, r²SCAN single point with Bader charges (12 atoms, 160 k-points): 66 s on 4 vCPUs (Intel Xeon)."]}}